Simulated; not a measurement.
{"formula": "K4As3", "space_group": "Cmcm", "property": "band gap", "method": {"name": "HSE06, without phonons or spin–orbit coupling", "program": "dft", "known_error": "We have no test on such magnets, and in our tests on 44 magnetic insulators of 3d metals HSE06 missed the measured gap by 0.7 eV on average."}, "notes": ["Whether the gap is direct is judged in the zone of the magnetic cell, which is twice as large as the crystal's primitive cell and folds its bands.", "The remaining notes are on the crystal's structure and ground state.", "r²SCAN+rVV10 can choose the wrong magnetic order, or give one to a crystal that really has none."], "values": {"band_gap_eV": 0.59, "gap_type": "indirect", "least_direct_gap_eV": 0.63, "sizes_of_the_largest_moments_within_atomic_spheres_μB": {"As": 0.14}}, "structure": {"cell": {"a": 5.062, "b": 11.524, "c": 15.437}, "sites": [["K", "4a", 0, 0, 0], ["K", "4c", 0, 0.0227, 0.25], ["K", "8f", 0, 0.3061, 0.1087], ["As", "4c", 0, 0.7225, 0.25], ["As", "8f", 0, 0.3891, 0.6178]], "relaxed_in": "r²SCAN+rVV10", "starting_structure": "a calculated one, made by putting other elements into a structure from the Materials Project or the Crystallography Open Database and relaxing it with the learned potential PET-OMat"}, "ground_state": {"method": "r²SCAN+rVV10", "program": "dft", "energy_above_hull_meV_per_atom": 6, "band_gap_eV": 0.16, "magnetic_order": "antiferromagnetic"}, "run_times": {"this_property": ["HSE06 single point with band energies, 2 runs (28 atoms, 8 k-points, spin-polarised): 80 s (bands at 6 k-points) and 85 s (bands at 5 k-points) on 32 vCPUs (Intel Xeon)."]}}